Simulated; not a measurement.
{"formula": "Sr4Mg3Ag", "space_group": "P4/mmm", "property": "surface energy and work function", "of": {"face": "(1 0 0)", "termination": "half a plane of Sr, with Mg3Ag at 2.05 Å beneath it as cut"}, "method": {"name": "r²SCAN on a slab", "program": "dft", "known_error": "In our r²SCAN tests, work functions were 0.2 eV too low on average and up to 0.7 (37 faces of 16 crystals), and five elements' mean surface energies within 21% of measurement; compounds' are untested."}, "notes": ["The surface stress is rough: in our test on one face of a metal, it went from 0.8 to 1.9 N/m with the mesh and the thickness.", "The cut leaves half of one plane on each side, and a face that ends in a whole plane can have very different values.", "The cut breaks 17.6 Sr–Mg (3.59 to 3.63 Å), 7.3 Sr–Sr (3.73 to 4.10 Å) and 5.9 Sr–Ag (3.45 Å) bonds per nm², for the two new faces together.", "The slab is bare and stoichiometric. A learned potential (PET-OMat) chose its cut and starting positions, from which r²SCAN relaxed it, with its middle held. A reconstruction may have been missed, and no other thickness was tried."], "structure": {"cell": {"a": 4.098, "c": 16.629}, "sites": [["Sr", "2g", 0, 0, 0.1291], ["Sr", "2g", 0, 0, 0.3879], ["Mg", "1c", 0.5, 0.5, 0], ["Mg", "2h", 0.5, 0.5, 0.2564], ["Ag", "1d", 0.5, 0.5, 0.5]], "relaxed_in": "r²SCAN", "starting_structure": "a calculated one from the Alexandria database", "slab": {"atoms": 24, "thickness_A": 12.3, "surface_cell": {"a": 4.1, "b": 16.63, "gamma": 90.0}}}, "values": {"surface_energy_J_per_m2": 0.68, "work_function_eV": 2.7, "tensile_surface_stress_averaged_over_directions_N_per_m": 0.4, "outer_atoms_move_out_from_slab_middle_A": {"Sr": {"least": -0.21, "greatest": 0.03}}}, "ground_state": {"method": "r²SCAN", "program": "dft", "energy_above_hull_meV_per_atom": 57, "magnetic_order": "none"}, "notes_on_the_results": {"notes": ["Another cut of this face gives 0.62 J/m², as the mean of its two sides."]}, "run_times": {"this_property": ["The learned potential PET-OMat, first guess at the structure, which DFT may not use (8 atoms): 8 s on 4 vCPUs (AMD EPYC).", "The learned potential PET-OMat, screening and relaxations of candidate slabs, 3 runs (at most 112 atoms): from 36 s (1 face) to 3.5 min (15 faces) on 16 vCPUs, summing to 4.7 min.", "r²SCAN relaxation in a fixed cell, 4 runs (cell with vacuum): from 74 s (16 atoms, 45 k-points, 4 steps) to 8.6 min (24 atoms, 27 k-points, 9 steps) on 16 vCPUs, summing to 19 min.", "r²SCAN relaxation in a fixed cell, 2 runs (8 atoms, 81 k-points, cell with vacuum, 3 steps): 66 to 74 s each on 4 vCPUs.", "r²SCAN single point, 7 runs: from 25 s (8 atoms, 896 k-points) to 1.8 min (24 atoms, 56 k-points, cell with vacuum) on 16 vCPUs, summing to 7.3 min.", "r²SCAN single point, 3 runs (8 atoms): from 41 s (784 k-points) to 48 s (196 k-points, cell with vacuum) on 4 vCPUs (Intel Xeon), summing to 2.2 min.", "Together these used 8.6 vCPU-hours.", "These runs were for 6 cuts of its faces together."]}}